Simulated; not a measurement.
{"material": "amorphous Zr₇₇Ti₂₃ oxide", "nominal_atomic_percent": {"O": 66.67, "Ti": 7.67, "Zr": 25.67}, "how_its_cells_were_made": "The learned potential PET-MAD-S 1.6 cooled 6 melts of about 102 atoms (starting temperature 3500 to 3900 K) at 79 to 240 K/ps, with its pressure corrected to DFT's, to 45% of their starting temperature, and then to 300 K in a few ps. VASP, in r²SCAN+rVV10 without spin, then relaxed each glass's atoms and volume at 0 K. Springs kept the hot anions from pairing. So fast a quench leaves more disorder than a real glass has, and the composition may really crystallise or unmix.", "cell": "Number 2 of 6. One cell's values scatter about the glass's.", "atoms_in_the_cell": {"O": 68, "Ti": 8, "Zr": 26}, "structure": {"method": "A learned potential's quench, last relaxed in r²SCAN+rVV10 by our DFT code.", "cubic_cell_side_angstrom": 10.56, "positions_angstrom": {"O": [[5.86, 4.49, 8.22], [1.17, 2.95, 1.2], [0.61, 3.33, 3.88], [6.59, 1.22, 1.1], [3.75, 8.21, 2.65], [7.5, 6.36, 4.48], [5.48, 6.15, 10.43], [1.14, 9.5, 5.16], [4.26, 0.27, 2.01], [10.25, 5.4, 10.53], [1.09, 2.84, 6.55], [9.35, 4.7, 2.54], [7.92, 6.01, 7.39], [5.02, 10.25, 7.22], [2.21, 6.98, 0.49], [10.3, 8.09, 10.07], [9.4, 2.02, 0.43], [2.94, 1.52, 9.76], [3.14, 4.72, 7.45], [3.06, 8.2, 6.91], [0.05, 1.05, 8.15], [8.53, 2.35, 6.32], [4.65, 8.1, 9.06], [1.13, 5.49, 5.84], [3.79, 1.74, 4.27], [1.06, 6.35, 8.18], [0.56, 10.44, 10.39], [7.0, 5.73, 2.15], [9.77, 4.35, 7.94], [8.04, 10.0, 9.92], [1.16, 9.43, 7.8], [4.1, 2.77, 1.8], [1.58, 3.65, 9.19], [1.84, 7.17, 4.24], [7.44, 4.06, 0.26], [7.38, 2.03, 8.67], [2.73, 0.65, 6.91], [8.9, 9.36, 4.89], [10.35, 1.05, 5.14], [2.87, 9.29, 10.44], [8.01, 6.77, 9.93], [7.03, 0.07, 3.27], [6.57, 4.11, 5.61], [4.06, 9.84, 4.9], [5.31, 2.73, 10.16], [10.01, 7.2, 4.95], [6.16, 1.25, 5.26], [5.11, 0.04, 9.69], [9.7, 8.0, 7.42], [10.47, 6.95, 2.33], [8.63, 2.31, 3.69], [8.29, 8.12, 2.37], [4.7, 6.7, 4.6], [6.01, 8.56, 1.38], [3.56, 4.58, 10.49], [6.5, 8.57, 4.84], [1.97, 5.08, 2.51], [9.51, 10.49, 2.38], [3.5, 4.49, 4.38], [6.79, 8.41, 7.5], [4.49, 2.62, 6.94], [8.41, 10.42, 7.21], [1.6, 1.13, 2.96], [1.28, 9.17, 2.24], [6.22, 3.41, 2.86], [9.32, 4.56, 5.15], [4.54, 6.05, 2.07], [5.18, 6.49, 6.91]], "Ti": [[7.57, 2.35, 10.47], [4.42, 1.1, 5.94], [1.0, 0.4, 6.52], [1.22, 8.65, 0.49], [10.17, 2.91, 5.52], [3.26, 6.36, 3.46], [1.23, 4.6, 7.43], [4.45, 1.19, 0.34]], "Zr": [[4.69, 4.76, 6.05], [7.64, 9.88, 1.49], [4.26, 7.68, 0.55], [0.26, 5.52, 3.88], [7.69, 3.86, 7.34], [1.15, 7.65, 6.36], [2.87, 10.01, 3.33], [10.21, 8.7, 3.45], [8.81, 6.25, 1.25], [9.6, 6.29, 8.72], [8.14, 7.69, 5.9], [6.16, 7.38, 3.15], [2.57, 3.03, 3.11], [9.85, 9.71, 8.77], [8.19, 0.67, 5.05], [5.46, 4.43, 1.05], [10.25, 1.87, 2.47], [7.72, 4.42, 3.8], [3.33, 9.63, 8.46], [4.98, 8.36, 6.13], [5.61, 1.52, 3.13], [6.8, 10.45, 8.34], [1.62, 4.98, 0.43], [0.75, 1.85, 9.92], [6.24, 6.61, 8.65], [3.8, 3.38, 8.86]]}}, "density": {"method": "The volume that VASP's r²SCAN+rVV10 gave after the learned potential's quench.", "known_error": "It was 4% from the measured density (root mean square) in 45 oxide glasses and dense films.", "g_per_cm3": 5.42}, "thermal_conductivity": {"method": "Calculated by the harmonic theory of Allen and Feldman, in r²SCAN+rVV10 without spin, by our plane-wave PAW DFT code. That relaxed the cell's atoms again at its volume, to 0.003 eV/Å, and found its force constants by perturbation theory, at 500 eV and Γ. They were interpolated to 4×4×4 wavevectors, with the long-ranged forces of the Born charges. A mode's diffusivity sums its couplings to the others by the heat flux, and we gave that sum's delta function a Gaussian's standard deviation of 1.2 meV, which is four spacings of the lower half of the modes. The modes have Bose–Einstein statistics, and the structure is frozen at every temperature. Anharmonicity, the long free paths of sound waves, any electrons' heat and a film's interfaces are left out.", "known_error": "It usually reads low, and it failed its check on films. For about 55 bulk oxide glasses at room temperature, it gave a median 0.8 of the measured value, and 0.65 to 1.1 for eight in ten. About a quarter of those were measured as diffusivities, which we multiplied by our own heat capacities. For 19 oxide and nitride films the median was 0.8 too, but that range was 0.5 to 1.6, and it predicted the changes between one laboratory's films no better than assuming none. In–Zn and In–Ga–Zn oxides read 0.45 to 0.75, and no oxide of Hf or Zr could be checked. Other temperatures are nearly unchecked, and the cold values can be much lower still, as Si₃N₄'s was at 100 K.", "at_300_k_w_per_m_k": 1.17, "along_x_y_and_z_at_300_k_w_per_m_k": [1.22, 1.16, 1.12], "by_temperature_w_per_m_k": {"100 K": 0.522, "150 K": 0.774, "200 K": 0.954, "250 K": 1.08, "300 K": 1.17, "400 K": 1.28, "500 K": 1.34, "600 K": 1.37}}, "dielectric_response": {"method": "Perturbation theory in r²SCAN+rVV10 by our DFT code, on a shifted 2×2×2 mesh, with the ions' part from the harmonic modes at Γ. One soft mode can dominate that part in a cell.", "known_error": "These weren't themselves checked against measurements. In 356 oxide cells both constants were a median 2% above those of a method in VASP, whose static constant erred by about 25% against measured oxides. That one was 1.6 to 1.8 times too high for five of nine films with much La or Zr, and only 0.4 to 0.6 of the four highest measured constants, those of Nb₂O₅, SrTa₂O₆, LaLuO₃ and a bismuth borate.", "electronic_dielectric_constant": 5.18, "static_dielectric_constant": 27.6, "mean_born_charges_e": {"O": -2.63, "Ti": 5.03, "Zr": 5.34}}, "notes_on_the_results": {"remarks": ["2 of the 6 melts showed Bragg peaks at first, and ended amorphous only when cooled again, faster."]}, "run_times": ["r²SCAN+rVV10 relaxation, perturbation theory with a field and Allen–Feldman sums in our DFT code (102 atoms): 532 s on 16 vCPUs (AMD EPYC)."]}